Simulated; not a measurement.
{"formula": "Rb2Cu2TiS4", "space_group": "P4_2/mcm", "property": "relaxed structure and ground state", "method": {"name": "vdW-DF2", "program": "VASP 6.6.1", "in_general": "The crystal is relaxed with density functional theory in VASP, a plane-wave PAW code, using vdW-DF2, a nonlocal van der Waals functional, with spin. DFT starts from a learned potential's guess (PET-MAD or PET-OMat) where that lies near the starting structure, and from the starting structure too where the guess goes far. A few collinear magnetic orders are tried wherever a moment survives, and the relaxation keeps the starting symmetry unless such an order lowers it. All this is at 0 K, for perfectly ordered crystals, without zero-point energy, spin–orbit coupling or a Hubbard U. VASP gives the energies, forces and stresses, and our own optimiser moves the atoms and the cell, with the stress corrected for the finite cutoff."}, "structure": {"cell": {"a": 5.783, "c": 13.523}, "sites": [["Rb", "4i", 0.265, 0.265, 0], ["Cu", "4e", 0, 0.5, 0.25], ["Ti", "2b", 0, 0, 0.25], ["S", "8o", 0.2326, 0.2326, 0.3484]], "relaxed_in": "vdW-DF2", "starting_structure": "a measured one from the Crystallography Open Database", "before_relaxation": {"space_group": "P4_2/mcm", "cell": {"a": 5.605, "c": 13.154}, "sites": [["Rb", "4i", 0.2631, 0.2631, 0], ["Cu", "4e", 0, 0.5, 0.25], ["Ti", "2b", 0, 0, 0.25], ["S", "8o", 0.2368, 0.2368, 0.348]]}}, "values": {"volume_Å3_per_atom": 25.12, "density_g_per_cm3": 3.48, "formation_energy_eV_per_atom": -1.206, "band_gap_eV": 1.6, "least_direct_gap_eV": 1.77, "magnetic_order": "none"}, "measured": ["Measured at 153 K: a = 5.605 Å and c = 13.154 Å (Huang and Ibers, Inorganic Chemistry, 2001; COD 4319681). The relaxed volume is 9.4% larger. In the measured cell, the relaxed fractional coordinates put every atom within 0.04 Å of its measured place."], "notes_on_the_results": {"notes": ["Relaxed Rb₂Cu₂TiS₄: space group P4_2/mcm, 18 atoms in the primitive cell, 25.12 Å³ per atom, 3.48 g/cm³", "Neighbours: Rb has 8 S (4 at 3.54 and 4 at 3.56 Å) [RbS₈ cube]. Cu has 4 S at 2.44 Å and 2 Ti at 2.89 Å [CuS₄ tetrahedron, angles 101 to 114°]. Ti has 4 S at 2.32 Å and 4 Cu at 2.89 Å [TiS₄ tetrahedron]. S has 1 Ti at 2.32 Å, 2 Cu at 2.44 Å and 4 Rb (2 at 3.54 and 2 at 3.56 Å). The shortest Rb–Rb distance is 3.84 Å and Rb–Cu 3.95 Å.", "Formation energy: −1.206 eV per atom, from bcc Rb (space group Im-3m), fcc Cu (space group Fm-3m), hcp Ti (space group P6_3/mmc) and orthorhombic S₈ (space group Fddd).", "Magnetism: no moments survive from a start with parallel spins.", "Band gap (vdW-DF2): 1.60 eV, indirect, from M to Γ. The least direct gap is 1.77 eV, at X."]}, "run_times": {"this_calculation": ["VASP, vdW-DF2 single point, 2 runs (18 atoms): 2.9 min (75 k-points) and 3.6 min (16 k-points, spin-polarised, light settings) on 32 vCPUs (AMD EPYC).", "The learned potential PET-OMat, finite-difference Hessian to precondition DFT's relaxation (18 atoms): 8 s on 4 vCPUs (Intel Xeon).", "VASP, vdW-DF2 relaxation (18 atoms, 16 k-points, 4 steps): 7.5 min on 32 vCPUs (AMD EPYC).", "VASP, vdW-DF2 single point with band energies (18 atoms, 32 k-points, bands at 96 k-points): 9.0 min on 32 vCPUs (AMD EPYC).", "Together these used 12 vCPU-hours."]}}